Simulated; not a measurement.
{"step": "CH2CHCHCH2* + O* → CH2CHCHCH* + OH*", "face": "Ru(10-11)", "about": "Part of a network of reactions for the thermal atomic layer deposition of Ru on itself. The slab was cut from the crystal at rev-vdW-DF2's lattice (a = 2.711, c = 4.276 Å), and is 6.5 Å thick, with its lowest 50% of atoms held. In rev-vdW-DF2 its surface energy is 10% above that of the lowest face that was tried, (0001). In rev-vdW-DF2's tests of this slab with Cl, CO and an adatom, a finer k-mesh than the energies' moved an energy of adsorption by up to 0.02 eV (1.0%), a wider cell (where the site was the same) by 0.008 eV (0.4%), and more held layers by 0.09 eV (4.8%), where the percentages are of those energies' mean size.", "method": "Plane-wave PAW DFT in our DFT code. rev-vdW-DF2 made the structures and vibrations, from starts that learned potentials proposed, and r²SCAN+rVV10, optB88-vdW and RPBE are single points on those structures. optB88-vdW is close kin to rev-vdW-DF2, so their agreement shows little, and RPBE has no dispersion, so it binds large fragments too weakly. A star marks what is adsorbed. Each fragment is alone in its cell on a clean face, where a film that grows is crowded and rough. Energies are electronic, with no zero-point energy unless they say so. The slab is Ru56, with its lowest 28 atoms held, in a cell of 0.93 nm² by 22.5 Å, with a dipole correction. Its k-mesh is 2×2 shifted for structures and 3×3 for energies, which are extrapolated from a Gaussian smearing of 0.2 eV. Each energy had a search for lower electronic states. rev-vdW-DF2's also tested for a magnet, and the other methods have spin only where it found one. Wavenumbers are with the slab held still, so by the reduced mass the stretch of a bond to one of its atoms is too low, by up to about half where that atom is much the lighter. Reactants and products are each at their lowest found, and apart, from runs that aren't among those timed here. Atoms count as bonded within 1.22 times the sum of their covalent radii plus 0.1 Å, and hollows of different stacking aren't told apart.", "search": "The learned potential PET-MAD began 18 scans and 40 guesses with the bonds half made, and refined the lowest, which it also tried at 24 other places. Another learned potential climbed from 32 copies of the lowest tops. DFT tried 3 of the lowest paths, and a lower one may exist. Moves between sites and conformers are taken to be faster than the step. One calculator jumped between all these structures, which is the likely cause of any warning on its trajectory's energy.", "known_errors": ["Against 15 barriers of small molecules on Ru, Rh, Ir and NiAl, derived from measurements (three are those of functionals that match molecular beams, one of them RPBE), the mean absolute error was 0.41 eV (46% of the mean size) in rev-vdW-DF2, 0.50 (55%) in r²SCAN+rVV10, 0.35 (39%) in optB88-vdW and 0.16 (18%) in RPBE. On average rev-vdW-DF2 put the 7 from the gas 0.56 eV (77%) too low, the 5 splittings on the surface 0.29 eV (31%) too low and the 3 recombinations 0.28 eV (22%) too high. In rev-vdW-DF2, 29 differences between them of over 0.2 eV (0.87 on average) were 58% off, and 86% had the right sign. So rev-vdW-DF2 missed our pass mark (0.2 eV and 25%, with differences under 50% off and 85% right in sign). RPBE met it. Trends between faces are barely tested. No measured case had a halogen, a precursor or a large ligand, or was on Mo or a silicide.", "A random 162 steps were searched again on PET-MAD alone, about three times as hard and from another seed. In rev-vdW-DF2 its top was over 0.1 eV lower (about 14% of a typical barrier) in 24, and that much higher in 11. Only 10 of the lower ones were converged saddles that lead to the products, and those were at most 0.5 eV lower.", "As a test of the program alone, VASP made r²SCAN+rVV10 single points on the same structures for 1099 steps of smaller fragments without spin. Its barriers differed from our DFT code's by a mean 0.004 eV (0.6% of their mean size), and by at most 0.03."], "outcome": "The top is a saddle that was converged on DFT's forces, with a negative curvature along its mode. DFT relaxations from its two sides gave the structures before and after it. Those could stop at 0.05 eV/Å, so either may be a shelf and no true minimum.", "top_above_the_reactants_eV": {"rev-vdW-DF2": 1.34, "r²SCAN+rVV10": 1.45, "optB88-vdW": 1.32, "RPBE": 1.31, "range": "0.14 eV, 10% of their mean size (0.13 eV without RPBE)"}, "reaction_energy_eV": {"rev-vdW-DF2": 0.25, "r²SCAN+rVV10": 0.21, "optB88-vdW": 0.27, "RPBE": 0.32, "range": "0.11 eV, 42% of their mean size (0.06 eV without RPBE)", "signs": "agree"}, "rates": {"about": "By transition-state theory, at kT/h over the highest in free energy of the top and the two sides, with no tunnelling, diffusion or count of equivalent paths. Where two fragments meet, a constant is per site, and is to be multiplied by both coverages. The adsorbate's atoms vibrate harmonically on a rigid slab, with imaginary modes and those under 50 cm⁻¹ raised to that, which understates the entropy of what is loosely bound.", "°C": [200, 300, 400], "forward": {"rev-vdW-DF2_zero_point_change_to_the_top_eV": -0.12, "rev-vdW-DF2_prefactor_over_the_top_at_300_°C_per_s": "1.8e+13", "log10_rate_constant_per_s": {"rev-vdW-DF2": [0.2, 2.5, 4.2], "r²SCAN+rVV10": [-1.0, 1.5, 3.3], "optB88-vdW": [0.4, 2.7, 4.3], "RPBE": [0.5, 2.8, 4.4], "range": [1.5, 1.3, 1.1], "range_without_RPBE": [1.4, 1.2, 1.0]}}, "backward": {"rev-vdW-DF2_zero_point_change_to_the_top_eV": -0.12, "rev-vdW-DF2_prefactor_over_the_top_at_300_°C_per_s": "7.8e+12", "log10_rate_constant_per_s": {"rev-vdW-DF2": [2.5, 4.4, 5.6], "r²SCAN+rVV10": [0.9, 3.0, 4.5], "optB88-vdW": [2.9, 4.7, 5.9], "RPBE": [3.6, 5.2, 6.4], "range": [2.7, 2.2, 1.9], "range_without_RPBE": [2.0, 1.7, 1.4]}}}, "in_rev-vdW-DF2": {"apart": {"CH2CHCHCH2*": "C to 2 Ru (×4); H to 1 Ru", "O*": "O to 3 Ru", "CH2CHCHCH*": "C to 3 Ru; C to 1 Ru (×2); C to 2 Ru", "OH*": "O to 3 Ru"}, "along_the_path": {"before": {"eV_against_the_top_on_the_structures_mesh": -1.19, "parting_C8–H10_Å": 1.14, "forming_H10–O11_Å": 3.91, "bonded": "C to 1 Ru (×3); C to 2 Ru; O to 3 Ru"}, "top": {"eV_against_the_top_on_the_structures_mesh": 0.0, "parting_C8–H10_Å": 1.37, "forming_H10–O11_Å": 1.36, "bonded": "C to 1 Ru (×3); C to 3 Ru; O to 2 Ru"}, "after": {"eV_against_the_top_on_the_structures_mesh": -0.79, "parting_C8–H10_Å": 2.32, "forming_H10–O11_Å": 0.98, "bonded": "C to 1 Ru (×3); C to 3 Ru; O to 2 Ru"}}, "at_the_top": {"bonds_to_the_slab_Å": {"C1–Ru(s)": [2.18], "C4–Ru(s)": [2.37], "C6–Ru(s)": [2.18], "C8–Ru(s)": [2.18, 2.3, 2.3], "O11–Ru(s)": [1.97, 2.0]}, "own_bonds_Å": {"C1–C4": 1.43, "C4–C6": 1.45, "C6–C8": 1.45, "C8–H9": 1.15, "C8–H10": 1.37}, "bader_charge_e": -1.16, "bader_charges_e": {"C1": -0.16, "C4": -0.09, "C6": -0.1, "C8": -0.48, "O11": -0.9}, "work_function_eV": {"clean": 5.2, "with_it": 4.61}, "d_band_centre_of_the_bonded_atoms_when_clean_eV": -1.38, "largest_move_of_a_slab_atom_Å": 0.12, "wavenumbers_cm-1": "1539i 66 125 192 270 325 347 353 378 398 467 515 608 625 699 769 845 881 917 1014 1053 1081 1169 1207 1320 1348 1374 1421 2498 2974 3018 3054 3070", "structure_Å": "C1 0.00 0.00 2.12; H2 -1.09 0.05 2.19; H3 0.44 -0.88 2.60; C4 0.74 1.22 2.23; H5 1.74 1.17 2.66; C6 0.19 2.56 2.13; H7 0.65 3.32 2.77; C8 -1.04 2.87 1.43; H9 -1.38 3.93 1.72; H10 -2.37 2.53 1.51; O11 -3.68 2.87 1.43; Ru(s) 0.80 0.17 0.10; Ru(s) 0.83 2.95 0.08; Ru(s) -1.47 1.61 -0.30; Ru(s) -1.41 4.35 -0.30; Ru(s) -4.12 1.51 0.07; Ru(s) -4.08 4.32 0.11"}}, "run_times": ["a search for a fragment's poses with the learned potential PET-MAD (66 atoms): 284 s on 16 vCPUs (AMD EPYC).", "a search for a step's saddles with the learned potential PET-MAD (67 atoms): 829 s on 16 vCPUs (AMD EPYC).", "rev-vdW-DF2 search for a saddle and its ends in our DFT code, with the learned potential PET-MAD choosing the steps, 2 runs (67 atoms): 300 to 1,360 s each on 16 vCPUs (AMD EPYC, Intel Xeon).", "rev-vdW-DF2 relaxation of a slab in our DFT code (56 atoms): 27 s on 16 vCPUs (AMD EPYC).", "rev-vdW-DF2 single point on a slab in our DFT code, with a search for lower electronic states, 3 runs (56 to 67 atoms): 19 to 440 s each on 16 vCPUs (AMD EPYC, Intel Xeon).", "r²SCAN+rVV10 single point on a slab in our DFT code, with a search for lower electronic states, 2 runs (56 to 67 atoms): 134 to 170 s each on 16 vCPUs (AMD EPYC).", "optB88-vdW single point on a slab in our DFT code, with a search for lower electronic states, 2 runs (56 to 67 atoms): 45 to 66 s each on 16 vCPUs (AMD EPYC, Intel Xeon).", "RPBE single point on a slab in our DFT code, with a search for lower electronic states, 2 runs (56 to 67 atoms): 42 to 65 s each on 16 vCPUs (Intel Xeon).", "searches for saddles and their ends with a learned potential, and not DFT (67 atoms): 18 s on one shared H100.", "rev-vdW-DF2 force constants of an adsorbate by finite differences in our DFT code, 2 runs (67 atoms): 975 to 1,162 s each on 16 vCPUs (Intel Xeon)."]}